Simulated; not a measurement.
{"formula": "La2PtCu3Sn4", "space_group": "P-4m2", "property": "optical response and colour of a metal", "method": {"name": "r²SCAN", "program": "dft", "known_error": "In our tests on 21 metals, its reflectance near 633 nm missed the measured one by 4 percentage points in the median, but by 19 to 28 in copper, TiN and AuAl₂, and in an earlier test by 38 in VN."}, "notes": ["The spectrum is that of independent particles, without local fields or spin–orbit coupling. The free electrons' damping isn't calculated, but taken as 0.1 eV. The transitions between bands are smeared by 0.1 eV, and their lifetimes, which would smooth peaks and dips, are left out.", "A reflectance is a flat surface's at normal incidence, and the colour is that of its mirror reflection in daylight. They and ε are means over polarisations. The film is free-standing and has that mean ε, and the sunlight is AM1.5G. The sphere is far smaller than the wavelength, and a value for a range is a mean over photon energy.", "r²SCAN puts the filled d bands of Cu too high, so any transitions from them begin too low, in a true metal by some tenths of an eV. r²SCAN misplaces the f levels of La, so the transitions from or to them are unreliable.", "The lowest plasmon is taken as the first energy at which ε₁ rises through zero with an ε₂ under 2, or under 5 if that zero is sharp. The strongest peak of energy loss can lie far higher. Over 8 eV ε₁ often grazes zero, so the plasmon can be many eV wide, and another zero could have counted. Its energy hasn't been tested against measurement."], "structure": {"cell": {"a": 4.554, "c": 10.535}, "sites": [["La", "2g", 0, 0.5, 0.2402], ["Pt", "1a", 0, 0, 0], ["Cu", "1b", 0.5, 0.5, 0], ["Cu", "2g", 0, 0.5, 0.6296], ["Sn", "1c", 0.5, 0.5, 0.5], ["Sn", "1d", 0, 0, 0.5], ["Sn", "2g", 0, 0.5, 0.8713]], "relaxed_in": "r²SCAN", "starting_structure": "a calculated one from the Alexandria database"}, "values": {"unscreened_plasma_energy_of_free_electrons_eV": 4.31, "least_unscreened_plasma_energy_over_polarisations_eV": 3.43, "polarisation_of_plasmon_and_onset": "across c", "lowest_plasmon_eV": 12.97, "interband_onset_eV": null, "reflectance_percent": {"450 nm": 47, "550 nm": 54, "633 nm": 55, "650 nm": 54}, "permittivity_at_633_nm": {"ε1": -2.7, "ε2": 19}, "interband_ε2": {"0.5 eV": 75, "0.75 eV": 34, "1 eV": 23, "1.25 eV": 21, "1.5 eV": 19, "2 eV": 19, "3 eV": 11, "5 eV": 8.6}, "plasmonic_quality_−ε1/ε2_at_633_nm": 0.14, "colour_CIELAB": {"L*": 78, "a*": -1, "b*": 7, "C*": 7}, "sunlight_absorbed_by_an_opaque_piece_percent": 41, "daylight_through_a_10_nm_film_percent": 28, "width_of_hyperbolic_range_eV": 0.0, "absorption_of_a_small_sphere_in_water_um2_per_um3": {"400 to 700 nm": 18, "700 to 1350 nm": 6.7}, "mean_interband_ε2_from_800_to_2500_nm": 30}, "ground_state": {"method": "r²SCAN", "program": "dft", "energy_above_hull_meV_per_atom": 32, "magnetic_order": "none"}, "notes_on_the_results": {"notes": ["The free electrons' plasma energy is 4.31 eV (4.7 across c and 3.4 along c). The plasmon is given for light polarised across c, where the crystal conducts best. With the transitions between bands, the lowest plasmon lies at 12.97 eV, where that polarisation's ε₁ rises through zero and ε₂, with the free electrons' part, is 0.74.", "For light polarised across c, the ε₂ of the transitions between bands is already over 1 at 0.3 eV, the lowest energy that is looked at, so no onset is given. A clear window, in which it stays under 1 just above the plasmon, is looked for only where the plasmon lies under 5 eV.", "At 633 nm, by axis, ε is −5.0 + 22i across c and 1.8 + 14i along c. Depending on the polarisation, it reflects 60% across c and 45% along c, a contrast of 15 points.", "The absorption of a small sphere of it in water has no strong, clear peak between 0.5 and 5 eV, but rises to 61 μm² per μm³ by 5 eV. The sphere's plasmon needs ε₁ near −3.5 and a small ε₂.", "From 1.57 eV to 4.18 eV, ε₁ is negative for one polarisation and positive for another. But to count as hyperbolic it has to be larger in size than ε₂ in both, and no such range is 0.05 eV wide. Within that stretch it comes nearest at 2.20 eV, where ε is −7.0 + 17i across c and 2.3 + 13i along c."]}, "run_times": {"this_property": ["r²SCAN single point with independent-particle optics (10 atoms, 256 k-points, 128-point k-mesh for the optics, 169 bands, k·p interpolation between the k-points): 2.9 min on 4 vCPUs (AMD EPYC)."]}}